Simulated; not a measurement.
{"formula": "Cs4Rb2ZnFeO5", "space_group": "Cm", "property": "magnetic ordering temperature, exchange couplings and magnons", "method": {"name": "r²SCAN+U (U = 2.5 eV on Fe) fit to collinear orders' energies, with a classical Monte Carlo", "program": "The DFT code and UppASD 6.0.2", "known_error": "On oxides and fluorides with a U it was mostly too low, and came within a quarter of the measured ordering temperature for 7 of 9 in our first test but only 1 of 11 in a second, where it gave 0.1 to 2 times the measured one, and it was far too high for a ferromagnetic iodide."}, "notes": ["These values belong to the calculated collinear order, which may well not be the real one, and another order would have others.", "The couplings are from the energies of collinear orders, with the relaxed crystal held. 10 runs were made, in cells of up to 26 atoms. The k-meshes have 16 to 18 points.", "The Curie–Weiss temperature is much rougher than an ordering temperature, and can have the wrong sign where couplings compete.", "A coupling's neighbours are the number of such pairs that an atom of its first site has, on average.", "With the same couplings, quantum spins S would have mean-field and Curie–Weiss temperatures (S + 1)/S times as large as these classical ones.", "With a U the couplings and magnons may still be too strong. Classical spins order too low, which can hide that in the temperature.", "The remaining notes are on the crystal's structure and ground state.", "In our tests on oxides, the gap in r²SCAN with a U missed measured ones by 0.5 eV on average, and was about as often too wide as too narrow.", "r²SCAN+U can choose the wrong magnetic order, or give one to a crystal that really has none."], "structure": {"cell": {"a": 7.246, "b": 12.239, "c": 7.141, "beta": 93.13}, "sites": [["Cs", "2a", 0, 0, 0], ["Cs", "2a", 0.324, 0, 0.6289], ["Cs", "4b", 0.1533, 0.259, 0.3116], ["Rb", "4b", 0.1618, 0.2791, 0.8137], ["Zn", "2a", 0.4649, 0, 0.1185], ["Fe", "2a", 0.853, 0, 0.5078], ["O", "2a", 0.6618, 0, 0.3125], ["O", "4b", 0.3703, 0.1336, 0.0277], ["O", "4b", 0.4508, 0.3684, 0.6017]], "relaxed_in": "r²SCAN+U (U = 2.5 eV on Fe)", "starting_structure": "a calculated one from the Open Quantum Materials Database"}, "values": {"neel_temperature_K": null, "mean_field_temperature_K": 3.0, "curie_weiss_temperature_K": -3.3, "model_keeps_the_order": null, "magnon_bandwidth_meV": null, "mean_spins_with_what_they_induce_μB": {"Fe": 4.0}, "chief_couplings": [{"pair": "Fe–Fe", "distance_Å": 7.11, "neighbours": 4, "spins": "half opposed", "J_meV": -0.02}, {"pair": "Fe–Fe", "distance_Å": 7.14, "neighbours": 2, "spins": "opposed", "J_meV": -0.15}, {"pair": "Fe–Fe", "distance_Å": 7.25, "neighbours": 2, "spins": "opposed", "J_meV": -0.24}]}, "ground_state": {"method": "r²SCAN+U", "program": "dft", "energy_above_hull_meV_per_atom": 4, "magnetic_order": "antiferromagnetic"}, "notes_on_the_results": {"notes": ["They are fitted to E = −Σ J e·e over pairs of unit vectors, so a positive J favours parallel spins. There are 3 couplings, out to 7.2 Å, which take in those of longer bonds. The fit misses the energies by 0.01 meV per spin, where those energies span 0.82 meV per spin.", "All of one atom's couplings add up to: Fe +0.78 meV. In such a sum each counts as positive where it favours this order. In the model, parallel spins lie 0.82 meV per spin above this order, with the structure held.", "Cooling periodic samples in UppASD finds nothing that counts as another order, but minimising the model's energy in our own scripts finds a coplanar state, such as a spiral, under 0.01 meV per spin below this order. That gain is 0.1% of that state's energy. In that state the Fe–Fe pairs at 7.11 Å that are parallel in this order have a mean cosine of −0.03, and the Fe–Fe pairs at 7.11 Å that are opposed in this order have a mean cosine of −0.03. The gain is under twice what the fit misses its own energies by, so it doesn't show which state is really lower.", "In a classical Monte Carlo (UppASD) a sample that wasn't shaped for the lower state orders at 0.84 K, against 3.0 K in mean field. Since that state isn't the collinear order that was calculated, only the mean-field figure, which is nearly the same for both, is given as a value. In one direction the order has next to no stiffness, so the Monte Carlo's figure depends much on the shape of the sample that was simulated, and isn't given as a value.", "The remaining notes are on the crystal's structure and ground state.", "The spins lie 7.1 Å or more apart and hardly couple, so they would be paramagnetic at all but the lowest temperatures."]}, "run_times": {"this_property": ["r²SCAN+U single point, 10 runs (26 atoms, spin-polarised): from 11 s to 26 s (both of those: 16 k-points) on 16 vCPUs, summing to 2.8 min.", "UppASD, classical Heisenberg Monte Carlo temperature scan with the model's ground state and spin waves (2 spins and 8 couplings per cell, supercells of some thousands of spins): 43 s on 16 vCPUs (AMD EPYC).", "Together these used 56 vCPU-minutes."]}}